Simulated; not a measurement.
{"formula": "HfCoNiCu", "space_group": "Pmmm", "property": "Bader charges", "method": {"name": "r²SCAN, with Bader's analysis of the density", "program": "our DFT code", "known_error": "In our tests on over 100 crystals, our DFT code's and VASP's mean charges of an element differed by 0.01 e in the median, and by about 0.3 e at most, in perchlorates, where our DFT code's match a calculation with all the electrons."}, "notes": ["A Bader charge is not an oxidation state: in a salt it's usually smaller, and in an alloy it also counts how the atoms share the space.", "Our own script averages the atoms' charges, and gives any maximum of the density on a bond between two like atoms of a non-metal or metalloid to those atoms.", "Electrons between the atoms, as in an electride, count as an atom's unless the density has a maximum there.", "The values leave out spin–orbit coupling.", "The remaining notes are on the crystal's structure and ground state.", "r²SCAN puts the magnetic metals Cr, Fe and Co too low in energy beside many of their compounds, so one that has been made can seem unstable, most of all where that element is among its competing phases."], "structure": {"cell": {"a": 3.475, "b": 3.752, "c": 3.93}, "sites": [["Hf", "1a", 0, 0, 0], ["Co", "1f", 0.5, 0.5, 0], ["Ni", "1d", 0.5, 0, 0.5], ["Cu", "1g", 0, 0.5, 0.5]], "relaxed_in": "r²SCAN", "starting_structure": "a calculated one from the Alexandria database"}, "values": {"mean_charges_e": {"Hf": 1.54, "Co": -0.59, "Ni": -0.58, "Cu": -0.37}, "mean_basin_volumes_Å3": {"Hf": 12.2, "Co": 13.2, "Ni": 13.2, "Cu": 12.7}}, "ground_state": {"method": "r²SCAN", "program": "our DFT code", "energy_above_hull_meV_per_atom": 117, "magnetic_order": "none"}, "notes_on_the_results": {"notes": ["The remaining notes are on the crystal's structure and ground state.", "Spin–orbit coupling takes the ground state's density of states at the Fermi level from 0.15 to 0.20 per eV per atom."]}, "run_times": {"this_property": ["Our DFT code, r²SCAN single point with Bader charges (4 atoms, 4,004 k-points): 48 s on 4 vCPUs (AMD EPYC)."]}}